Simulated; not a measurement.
{"series": "Ir(CH2CHCH2)* + O* → Ir(CH2CHCH)* + OH*, on the clean faces of conductors", "what_changes": "the face", "about": "These values are gathered from the members' own records, and the series may have further members that aren't given here. A pair of members is compared in the methods that have both. The methods disagree on it if two put it in opposite orders, each by more than any stated margin, and it's otherwise too close to tell if one is within that margin. Signs are counted likewise. A percentage is null where the mean size is within the margin. Agreement between methods doesn't show that they're right.", "quantities": [{"quantity": "the reaction's energy, in eV", "methods_and_checks": ["Plane-wave PAW DFT. rev-vdW-DF2 made the structures and vibrations, from starts that learned potentials proposed, and r²SCAN+rVV10, optB88-vdW and RPBE are single points on those structures. optB88-vdW is close kin to rev-vdW-DF2, so their agreement shows little, and RPBE has no dispersion, so it binds large fragments too weakly. A star marks what is adsorbed. Each fragment is alone in its cell on a clean face, where a film that grows is crowded and rough. Energies are electronic, with no zero-point energy unless they say so. Against 9 binding energies of H, O and small molecules on Ru, Rh and Ir, derived from measurements, the mean absolute error was 0.33 eV (29% of the mean size) in rev-vdW-DF2, 0.49 (43%) in r²SCAN+rVV10, 0.33 (29%) in optB88-vdW and 0.29 (25%) in RPBE. In rev-vdW-DF2, all of them were too strong. RPBE's error is mostly that of NH₃ and two alkanes, which it binds too weakly or not at all. In rev-vdW-DF2, 7 differences between them of over 0.2 eV (0.61 on average) were 25% off, and 100% had the right sign. So rev-vdW-DF2 missed our pass mark (0.2 eV and 25%, with differences under 50% off and 85% right in sign). Trends between faces are barely tested. No measured case had a halogen, a precursor or a large ligand, or was on Mo or a compound. In all 26 whole reactions that were checked against tabulated enthalpies (of metal halides, carbonyls and RuO₄), all four methods put the way from the gaseous precursor to the film too far uphill, by a mean 1.6 to 1.9 eV a molecule (47% to 57% of the mean size). Their spread doesn't show this error, and how it's shared among the steps is unknown."], "members": [{"member": "Ir(100)", "rev-vdW-DF2": -0.31, "r²SCAN+rVV10": -0.4, "optB88-vdW": -0.24, "RPBE": -0.32}, {"member": "Ir(111)", "rev-vdW-DF2": 0.53, "r²SCAN+rVV10": 0.49, "optB88-vdW": 0.58, "RPBE": 0.79}, {"member": "Ir(211)", "rev-vdW-DF2": -0.04, "r²SCAN+rVV10": -0.09, "optB88-vdW": 0.0, "RPBE": 0.11}], "agreement": {"margin": 0.05, "all methods but RPBE": {"on_each_member's_sign": {"agree": 2, "disagree": 0, "too_close_to_tell": 1}, "on_each_pair's_order": {"agree": 3, "disagree": 0}}, "all methods": {"on_each_member's_sign": {"agree": 2, "disagree": 1}, "on_each_pair's_order": {"agree": 3, "disagree": 0}}, "r²SCAN+rVV10 against rev-vdW-DF2": {"on_each_member's_sign": {"agree": 2, "disagree": 0, "too_close_to_tell": 1}, "on_each_pair's_order": {"agree": 3, "disagree": 0}, "mean_difference": -0.06, "mean_absolute_difference_as_percent_of_the_mean_size": 20.5, "mean_absolute_difference_in_changes_between_members_as_percent_of_their_mean_size": 6.0}, "optB88-vdW against rev-vdW-DF2": {"on_each_member's_sign": {"agree": 2, "disagree": 0, "too_close_to_tell": 1}, "on_each_pair's_order": {"agree": 3, "disagree": 0}, "mean_difference": 0.0533, "mean_absolute_difference_as_percent_of_the_mean_size": 18.2, "mean_absolute_difference_in_changes_between_members_as_percent_of_their_mean_size": 3.6}, "RPBE against rev-vdW-DF2": {"on_each_member's_sign": {"agree": 2, "disagree": 0, "too_close_to_tell": 1}, "on_each_pair's_order": {"agree": 3, "disagree": 0}, "mean_difference": 0.133, "mean_absolute_difference_as_percent_of_the_mean_size": 47.7, "mean_absolute_difference_in_changes_between_members_as_percent_of_their_mean_size": 32.1}}}, {"quantity": "the barrier, as the rise from the reactants to the highest of them, the top and the products, in eV", "methods_and_checks": ["Plane-wave PAW DFT. rev-vdW-DF2 made the structures and vibrations, from starts that learned potentials proposed, and r²SCAN+rVV10, optB88-vdW and RPBE are single points on those structures. optB88-vdW is close kin to rev-vdW-DF2, so their agreement shows little, and RPBE has no dispersion, so it binds large fragments too weakly. A star marks what is adsorbed. Each fragment is alone in its cell on a clean face, where a film that grows is crowded and rough. Energies are electronic, with no zero-point energy unless they say so. Against 15 barriers of small molecules on Ru, Rh, Ir and NiAl, derived from measurements (three are those of functionals that match molecular beams, one of them RPBE), the mean absolute error was 0.41 eV (46% of the mean size) in rev-vdW-DF2, 0.50 (55%) in r²SCAN+rVV10, 0.35 (39%) in optB88-vdW and 0.16 (18%) in RPBE. On average rev-vdW-DF2 put the 7 from the gas 0.56 eV (77%) too low, the 5 splittings on the surface 0.29 eV (31%) too low and the 3 recombinations 0.28 eV (22%) too high. In rev-vdW-DF2, 29 differences between them of over 0.2 eV (0.87 on average) were 58% off, and 86% had the right sign. So rev-vdW-DF2 missed our pass mark (0.2 eV and 25%, with differences under 50% off and 85% right in sign). RPBE met it. Trends between faces are barely tested. No measured case had a halogen, a precursor or a large ligand, or was on Mo or a silicide. In all 26 whole reactions that were checked against tabulated enthalpies (of metal halides, carbonyls and RuO₄), all four methods put the way from the gaseous precursor to the film too far uphill, by a mean 1.6 to 1.9 eV a molecule (47% to 57% of the mean size). Their spread doesn't show this error, and how it's shared among the steps is unknown."], "members": [{"member": "Ir(100)", "rev-vdW-DF2": 0.77, "r²SCAN+rVV10": 0.75, "optB88-vdW": 0.9, "RPBE": 0.84}, {"member": "Ir(111)", "rev-vdW-DF2": 1.39, "r²SCAN+rVV10": 1.46, "optB88-vdW": 1.44, "RPBE": 1.74}, {"member": "Ir(211)", "rev-vdW-DF2": 1.4, "r²SCAN+rVV10": 1.45, "optB88-vdW": 1.48, "RPBE": 1.6}], "agreement": {"margin": 0.05, "all methods but RPBE": {"on_each_member's_sign": {"agree": 3, "disagree": 0}, "on_each_pair's_order": {"agree": 2, "disagree": 0, "too_close_to_tell": 1}}, "all methods": {"on_each_member's_sign": {"agree": 3, "disagree": 0}, "on_each_pair's_order": {"agree": 2, "disagree": 0, "too_close_to_tell": 1}}, "r²SCAN+rVV10 against rev-vdW-DF2": {"on_each_member's_sign": {"agree": 3, "disagree": 0}, "on_each_pair's_order": {"agree": 2, "disagree": 0, "too_close_to_tell": 1}, "mean_difference": 0.0333, "mean_absolute_difference_as_percent_of_the_mean_size": 3.9, "mean_absolute_difference_in_changes_between_members_as_percent_of_their_mean_size": 14.3}, "optB88-vdW against rev-vdW-DF2": {"on_each_member's_sign": {"agree": 3, "disagree": 0}, "on_each_pair's_order": {"agree": 2, "disagree": 0, "too_close_to_tell": 1}, "mean_difference": 0.0867, "mean_absolute_difference_as_percent_of_the_mean_size": 7.3, "mean_absolute_difference_in_changes_between_members_as_percent_of_their_mean_size": 12.7}, "RPBE against rev-vdW-DF2": {"on_each_member's_sign": {"agree": 3, "disagree": 0}, "on_each_pair's_order": {"agree": 2, "disagree": 0, "too_close_to_tell": 1}, "mean_difference": 0.207, "mean_absolute_difference_as_percent_of_the_mean_size": 17.4, "mean_absolute_difference_in_changes_between_members_as_percent_of_their_mean_size": 44.4}}}]}